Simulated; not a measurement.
{"material": "amorphous Zn₅₂Ge₂₉In₁₉ oxide", "family": "amorphous oxide semiconductors", "design": {"base": "Zn", "second": "In", "second_percent": 19, "third": "Ge", "third_percent": 29, "fourth": null, "fourth_percent": 0}, "nominal_atomic_percent": {"Ge": 12.16, "In": 7.97, "O": 58.07, "Zn": 21.8}, "method": "The learned potential PET-MAD-S 1.6 cooled 6 melts of about 99 atoms (starting temperature 3400 to 4200 K) at 74 to 92 K/ps, with its pressure corrected to DFT's, to 45% of their starting temperature, and then to 300 K in a few ps. r²SCAN+rVV10 then relaxed each glass's atoms and volume at 0 K. Springs kept the hot anions from pairing. So fast a quench leaves more disorder than a real glass has, and the composition may really crystallise or unmix. VASP then calculated the cells in r²SCAN+rVV10 at one k-point, without spin. A cell counts as relaxed if no force is over 0.15 eV/Å. A learned potential proposes how the ions follow a strain or a field, and directions in which it slides are pinned. That can leave one cell's modulus a fifth too high. The moduli are Voigt's averages, an upper bound. Neighbours are counted within 1.32 times the cation's usual distance to its three nearest anions, and their means are over the cations. The mean bond length averages each kind of bond's median. The formation energy is from the elements' crystals and molecules, whose runs had their own cutoff and k-meshes, with no correction. The electrons' responses are plain r²SCAN's. ε∞ is from our DFT code, by perturbation theory on a 3×3×3 mesh, with the cells as VASP had relaxed them. The ions' part of κ is VASP's, with Born charges from a finite field at one k-point. The spectrum is VASP's, of independent electrons on a 3×3×3 mesh, with the empty bands raised by HSE06's shift. Tauc's line is fitted where α is 30,000 to 200,000 per cm, and no gap is given where it ends well below the cells' lowest transitions. The index is at 633 nm, from our DFT code's ε∞, with that spectrum's dispersion.", "check_against_measurements": {"summary": "Against measurements on dense films and bulk glasses of oxides and oxynitrides, this method's mean error, and its root-mean-square error in a change, were: density 1% low and 5% (45 cases); Young's modulus 18% low and 21% (29 cases); index 1% high and 3% (34 cases); dielectric constant κ 3% low and 37% (76 cases); Tauc gap 13% low and 23% (31 cases, and 1 with no value). Over amorphous materials of all sorts, they were 1% high and 2% for 50 bond lengths, and 1% high and 13% for 53 coordination numbers. No formation energy or thermal conductivity was compared. Those cases had ε∞ from VASP's finite field at one k-point, so the index and κ with our DFT code's ε∞ haven't been compared with measurements.", "properties": {"density": {"bar": "met", "least_change_taken_as_resolved": "12%"}, "Young's modulus": {"bar": "missed, with an error in a change of 21% (23% among films), against a bar of 11% and 64% for predicting no change", "least_change_taken_as_resolved": "26%"}, "refractive index": {"bar": "missed, with an error in a change of 4.1% among films, against a bar of 3.5% and 19% for predicting no change", "least_change_taken_as_resolved": "7%"}, "dielectric constant κ": {"bar": "missed, with an error in a change of 37% (45% among films), against a bar of 15% and 90% for predicting no change", "least_change_taken_as_resolved": "57%"}, "mean bond length": {"bar": "missed, with an error in a change of 2.7% among films, against a bar of 2% and 22% for predicting no change", "least_change_taken_as_resolved": "4%"}, "mean coordination number": {"bar": "missed, with an error in a change of 13% (15% among films), against a bar of 10% and 69% for predicting no change", "least_change_taken_as_resolved": "17%"}}}, "density_g_per_cm3": {"mean": 5.477, "standard_error": 0.072, "cells": 6}, "youngs_modulus_gpa": {"mean": 91.53, "standard_error": 3.709, "cells": 6}, "refractive_index": {"mean": 1.984, "standard_error": 0.012, "cells": 4}, "static_dielectric_constant": {"mean": 11.452, "standard_error": 0.454, "cells": 4}, "mean_coordination": {"mean": 4.616, "standard_error": 0.065, "cells": 6}, "mean_bond_length_angstrom": {"mean": 1.979, "standard_error": 0.004, "cells": 6}, "formation_energy_ev_per_atom": {"mean": -1.686, "standard_error": 0.007, "cells": 6}, "reuss_lower_bound_on_youngs_modulus_gpa": 79.281, "neighbours": {"Ge": {"O": {"number": 4.25, "median_distance_angstrom": 1.772}}, "In": {"O": {"number": 5.562, "median_distance_angstrom": 2.157}}, "O": {"Ge": {"number": 0.884, "median_distance_angstrom": 1.772}, "In": {"number": 0.772, "median_distance_angstrom": 2.157}, "Zn": {"number": 1.679, "median_distance_angstrom": 2.006}}, "Zn": {"O": {"number": 4.469, "median_distance_angstrom": 2.006}}}, "notes_on_the_results": {"remarks": ["HSE06's highest filled and lowest empty levels at Γ, which may be a defect's, lie 2.72, 2.62, 2.74, 2.72 eV apart in the cells. It puts the six levels on each side of the gap 1.26 eV further apart, on average, than r²SCAN does.", "No Tauc gap is given, since the fitted line ends below the cells' lowest transitions.", "The cells' own indices are 1.994, 1.972, 2.012, 1.958, and those cells' mean density is 5.421 g/cm³."]}, "run_times": ["r²SCAN response to a field in our DFT code, 4 runs (98 to 100 atoms): 27 to 42 s each on one H100."]}